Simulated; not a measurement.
{"formula": "YMgCuP2", "space_group": "P3m1", "property": "band gap", "method": {"name": "HSE06, without phonons or spin–orbit coupling, but for the values that name the coupling", "program": "dft", "known_error": "In our tests on 80 compounds of Cu or Ag, HSE06 missed the measured gap by 0.35 eV on average, and was usually too narrow."}, "values": {"band_gap_eV": 0.76, "gap_type": "indirect", "valence_top_at": "Γ", "conduction_bottom_at": "L", "least_direct_gap_eV": 1.95, "least_direct_gap_at": "Γ", "band_gap_with_spin_orbit_eV": 0.75}, "structure": {"cell": {"a": 4.022, "c": 6.752}, "sites": [["Y", "1a", 0, 0, 0], ["Mg", "1b", "1/3", "2/3", 0.3996], ["Cu", "1c", "2/3", "1/3", 0.6759], ["P", "1b", "1/3", "2/3", 0.767], ["P", "1c", "2/3", "1/3", 0.2575]], "relaxed_in": "r²SCAN", "starting_structure": "a calculated one, made by putting other elements into a structure from the Materials Project or the Crystallography Open Database and relaxing it with the learned potential PET-OMat"}, "ground_state": {"method": "r²SCAN", "program": "dft", "energy_above_hull_meV_per_atom": 0, "band_gap_eV": 0.39, "magnetic_order": "none"}, "notes_on_the_results": {"notes": ["The gap with spin–orbit coupling is HSE06's, less the 0.01 eV that the coupling takes from the gap in r²SCAN on this structure."]}, "run_times": {"this_property": ["HSE06 single point with band energies (5 atoms, 196 k-points, bands at 3 k-points): 22 s on 16 vCPUs (AMD EPYC).", "r²SCAN+SOC single point with band energies (5 atoms, 196 k-points, with a search for the band edges over many further k-points): 10 s on 16 vCPUs (AMD EPYC).", "Together these used 8.5 vCPU-minutes.", "Of these, the runs added for a study of the band edges with spin–orbit coupling (methods run: r²SCAN+SOC) used 2.7 vCPU-minutes.", "A calculation may also rest on runs that weren't added for it."]}}